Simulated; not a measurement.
{"formula": "BaAs", "space_group": "P-62m", "property": "lattice thermal conductivity", "of": {"temperature_K": 300}, "method": {"name": "the phonons' Boltzmann equation with three-phonon, four-phonon and isotope scattering, and wave-like tunnelling between branches, on forces from r²SCAN+rVV10", "program": "The DFT code, phono3py 4.13 and FourPhonon 1.3, with our own scripts for the force constants", "known_error": "In our test of r²SCAN near 300 K on 44 crystals that are bonded in three dimensions, it lay typically 13% above single crystals' measured values and 50% above polycrystals', and one in ten was off by a factor of 2."}, "notes": ["The conductivity is a mean over directions, for the perfect lattice as it is at 0 K, whether or not that survives to this temperature.", "The force constants were fitted to the forces in 90 randomly displaced supercells, with Born charges found by perturbation theory with r²SCAN.", "The strongest bonds set the cubic forces' share, which says little of a loosely held atom.", "The carriers' medians are weighted by the heat that each mode carries, and that of the free path needn't be the product of the other two. These medians follow whichever modes still carry the heat, so more scattering can raise them.", "Branches are counted from the lowest at each wavevector.", "The phonons' mesh has 891 wavevectors, and a listed mode's share of the heat is that of all its equivalent wavevectors together. The modes nearest Γ also stand for the longer waves that the mesh misses, so their shares, and those of the lowest frequencies, depend on the mesh.", "Tunnelling between branches is in the conductivity, and is left out of the shares of the heat and of the medians.", "An element's sites are numbered in the order in which the structure lists them.", "Wavevectors q are in the reciprocal axes of the conventional cell."], "caution": "The crystal's structure or ground state is in some doubt; see the notes after the results.", "values": {"conductivity_W_per_m_K": 2.3, "conductivity_by_axis_W_per_m_K": {"a": 2.3, "b": 2.3, "c": 2.2}, "isotopically_pure_conductivity_W_per_m_K": 2.3, "conductivity_in_100_nm_grains_W_per_m_K": 1.7, "frequency_below_which_heat_is_carried_in_100_nm_grains_cm-1": {"50%": 50, "90%": 98}, "percent_of_heat_by_the_lowest_three_branches_in_100_nm_grains": 54, "lattice_thermal_diffusivity_mm2_per_s": 2.0, "isochoric_heat_capacity_MJ_per_m3_K": 1.13, "heat_carriers": {"median_free_path_nm": 23, "median_speed_km_per_s": 1.8, "median_lifetime_ps": 11, "percent_of_heat_capacity_that_carries_half_the_heat": 2.3}, "frequency_below_which_heat_is_carried_cm-1": {"50%": 41, "90%": 89}, "percent_of_heat_by_frequency_cm-1": {"0 to 20": 23, "20 to 40": 27, "40 to 60": 25, "60 to 80": 12, "80 to 100": 7, "100 to 120": 5, "over 120": 2}, "percent_of_heat_by_branch": {"1": 25, "2": 13, "3": 26, "4": 5, "5": 3, "6": 4, "7 to 36": 23}, "modes_that_carry_the_most_heat": [{"branch": 3, "at": "q = (1/9, 0, 0)", "equivalent_wavevectors": 6, "frequency_cm-1": 17, "speed_km_per_s": 3.4, "lifetime_ps": 79, "percent_of_heat": 5.0}, {"branch": 1, "at": "q = (1/9, 0, 1/11)", "equivalent_wavevectors": 12, "frequency_cm-1": 12, "speed_km_per_s": 1.8, "lifetime_ps": 160, "percent_of_heat": 4.4}, {"branch": 1, "at": "q = (1/9, 0, 0)", "equivalent_wavevectors": 6, "frequency_cm-1": 9, "speed_km_per_s": 1.8, "lifetime_ps": 170, "percent_of_heat": 2.9}, {"branch": 3, "at": "q = (1/9, 0, 1/11)", "equivalent_wavevectors": 12, "frequency_cm-1": 25, "speed_km_per_s": 3.6, "lifetime_ps": 19, "percent_of_heat": 2.2}, {"branch": 3, "at": "q = (0, 0, 1/11)", "equivalent_wavevectors": 2, "frequency_cm-1": 16, "speed_km_per_s": 3.4, "lifetime_ps": 97, "percent_of_heat": 2.1}, {"branch": 2, "at": "q = (1/9, 0, 1/11)", "equivalent_wavevectors": 12, "frequency_cm-1": 13, "speed_km_per_s": 2.0, "lifetime_ps": 40, "percent_of_heat": 1.5}, {"branch": 3, "at": "q = (2/9, 1/9, 0)", "equivalent_wavevectors": 12, "frequency_cm-1": 44, "speed_km_per_s": 3.2, "lifetime_ps": 20, "percent_of_heat": 1.4}, {"branch": 3, "at": "q = (2/9, 1/9, 1/11)", "equivalent_wavevectors": 24, "frequency_cm-1": 47, "speed_km_per_s": 3.1, "lifetime_ps": 11, "percent_of_heat": 1.4}], "heat_capacity_weighted_anharmonic_linewidth_percent_of_frequency": 1.7, "cubic_forces_at_classical_thermal_displacements_percent_of_harmonic": 23, "four_phonon_percent_of_heat_carrying_phonons_scattering": 7, "tunnelling_percent_of_conductivity": 6}, "structure": {"cell": {"a": 8.707, "c": 6.535}, "sites": [["Ba", "3f", 0.3066, 0, 0], ["Ba", "3g", 0.6424, 0, 0.5], ["As", "2e", 0, 0, 0.3108], ["As", "4h", "1/3", "2/3", 0.1951]], "relaxed_in": "r²SCAN+rVV10", "starting_structure": "a calculated one, made by putting other elements into a structure from the Materials Project or the Crystallography Open Database and relaxing it with the learned potential PET-OMat"}, "ground_state": {"method": "r²SCAN+rVV10", "program": "dft", "energy_above_hull_meV_per_atom": 1, "magnetic_order": "none"}, "notes_on_the_results": {"notes": ["The conductivity would be 9% higher without four-phonon scattering, and unchanged in the relaxation-time approximation.", "Our own correction for the longest sound waves, which phono3py's mesh samples poorly, gives 8% of the conductivity.", "The grains' walls are taken to scatter every phonon. The conductivity in grains includes 0.13 W/(m K) of tunnelling, which was calculated again with the walls' scattering added to the modes' widths.", "Tunnelling isn't calculated again for the mean values without four-phonon scattering and with one isotope of each element, but is held at 0.13 W/(m K).", "By the fitted force constants, the lowest optical mode at Γ is 66 cm⁻¹, with 65% of its kinetic energy on Ba (53% on Ba1 and 12% on Ba2) and 35% on As (23% on As1 and 12% on As2); and the lowest mode of the waves that double the cell, at M, is 41 cm⁻¹, moving the atoms mostly perpendicular to c, with 63% of its kinetic energy on Ba (33% on Ba1 and 30% on Ba2) and 37% on As (34% on As2). A mode can be low because its atoms are heavy, so these shares needn't show which atom is held most loosely.", "A separate calculation of its harmonic spectrum, by frozen waves, found no imaginary mode at its own wavevectors.", "The remaining notes are on the crystal's structure and ground state.", "At its size, the gap in r²SCAN+rVV10 is typically 20 to 40% too narrow, by our tests, and can be under half the real one."]}, "run_times": {"this_property": ["Drawing of randomly displaced supercells: 1 s on 4 vCPUs (AMD EPYC).", "r²SCAN+rVV10 single point, 94 runs: from 8 s (36 atoms, 6 k-points) to 38 s (60 atoms, 9 k-points) on 16 vCPUs (AMD EPYC), summing to 28 min.", "r²SCAN DFPT permittivity and Born charges with their ground state (12 atoms, 150 k-points, further k-points of its own for the field's response): 77 s on 16 vCPUs (AMD EPYC).", "phono3py and FourPhonon, phonon Boltzmann transport with three-phonon scattering and randomly sampled four-phonon processes, after a fit of force constants to given forces (12 atoms, 891 three-phonon q-points): 4.3 min on 16 vCPUs (AMD EPYC).", "Together these used 8.9 vCPU-hours."]}}